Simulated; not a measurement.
{"formula": "MgMn4O8", "space_group": "Pc", "property": "magnetic ground state among collinear orders", "method": {"name": "r²SCAN+U (U = 1.7 eV on Mn)", "program": "dft", "known_error": "On oxides and halides with a U in our tests, it told rightly whether a magnet has a net moment or is an antiferromagnet in 158 of 184, missed measured ordered moments by 0.3 μB on average, and gave an order to 10 of 11 that really have none. Its competing phases and elements may have used any of our builds. Put on one zero, their energies agreed within 0.13 meV per atom in nine of ten, but about one magnetic run in fifty ended in another state."}, "notes": ["The moments are spins alone, and a site's is that within a sphere whose radius is about 0.4 of its atom's shortest bond.", "A label such as Mn1 counts that element's sites, in the structure's order.", "In our tests on oxides, the gap in r²SCAN with a U missed measured ones by 0.5 eV on average, and was about as often too wide as too narrow."], "caution": "Some of these results are doubtful; see the notes after them.", "structure": {"cell": {"a": 5.952, "b": 5.969, "c": 9.996, "beta": 126.25}, "sites": [["Mg", "2a", 0, 0.2465, 0], ["Mn", "2a", 0.1433, 0.244, 0.3782], ["Mn", "2a", 0.6355, 0.0067, 0.1176], ["Mn", "2a", 0.6363, 0.2344, 0.3779], ["Mn", "2a", 0.6335, 0.4865, 0.6274], ["O", "2a", 0.4109, 0.4445, 0.39], ["O", "2a", 0.4128, 0.2291, 0.1361], ["O", "2a", 0.4198, 0.23, 0.6122], ["O", "2a", 0.4334, 0.0071, 0.3902], ["O", "2a", 0.8483, 0.4769, 0.3656], ["O", "2a", 0.8538, 0.2083, 0.6079], ["O", "2a", 0.8646, 0.2581, 0.1386], ["O", "2a", 0.8724, 0.0269, 0.3602]], "relaxed_in": "r²SCAN+U (U = 1.7 eV on Mn)", "starting_structure": "a calculated one from the Alexandria database"}, "values": {"magnetic_order": "ferrimagnetic", "kind_of_order_is_decided_in_this_method": false, "net_moment_μB_per_formula_unit": 3.0, "magnetisation_T": 0.24, "site_moments_μB": {"Mn1": -3.31, "Mn2": [2.61, 2.57], "Mn3": [2.64, -2.59], "Mn4": 3.36, "O1": [0.01, -0.05], "O2": 0.05, "O3": -0.02, "O4": [-0.04, -0.09], "O5": -0.07, "O6": 0.04}, "list_of_orders": [{"order": "spins opposed in none of the Mn2–Mn3 pairs at 2.80 Å, all of the Mn1–Mn4 pairs at 2.88 Å, all of the Mn1–Mn2 pairs at 2.89 Å and all at 2.94 Å", "energy_meV_per_magnetic_atom": -0.6}, {"order": "spins opposed in none of the Mn2–Mn3 pairs at 2.80 Å, none of the Mn1–Mn4 pairs at 2.88 Å, none of the Mn1–Mn2 pairs at 2.89 Å and all at 2.94 Å", "energy_meV_per_magnetic_atom": -0.5}, {"order": "spins opposed in all of the Mn2–Mn3 pairs at 2.80 Å, all of the Mn1–Mn4 pairs at 2.88 Å, all of the Mn1–Mn2 pairs at 2.89 Å and all at 2.94 Å", "energy_meV_per_magnetic_atom": -0.3}, {"order": "the ground state's order (spins opposed in half of the Mn2–Mn3 pairs at 2.80 Å, all of the Mn1–Mn4 pairs at 2.88 Å, all of the Mn1–Mn2 pairs at 2.89 Å and all at 2.94 Å)", "energy_meV_per_magnetic_atom": 0.0}, {"order": "parallel spins", "energy_meV_per_magnetic_atom": 0}]}, "ground_state": {"method": "r²SCAN+U", "program": "dft", "energy_above_hull_meV_per_atom": 61}, "notes_on_the_results": {"notes": ["By their coarse meshes of k-points, the list's energies can be several meV off.", "Another structure of this formula, one from the Materials Project in space group R-3m, lies 10 meV per atom below the crystal.", "The magnetic order is undecided, since the lowest states are too close to rank with confidence. One of them has opposed spins and no net moment, and the values are for another. Spins are opposed in half of the Mn2–Mn3 pairs at 2.80 Å and in all of the Mn1–Mn4 pairs at 2.87 Å.", "No state is clearly lower than this one, of those found from 59 collinear starts. The list's distances and energies, per Mn, are from rougher runs with fewer k-points, on the structure relaxed from parallel spins. With the two compared states relaxed and with the full k-points, this state lies 2.7 meV per Mn below parallel spins. The order that is lowest in the list ends 0.1 meV per Mn above this one. The gap depends on the order: in r²SCAN+U and on the same k-points, another state, with opposed spins and no net moment, has a gap that is 0.39 eV wider. In the rougher runs, an opposed order at −0.1 meV per Mn has a gap in r²SCAN+U that is 0.50 eV wider than parallel spins'. The list leaves out further states, from −0.1 up.", "In its magnetic order, a distortion shifts atoms by up to 0.01 Å, which is averaged out in the structure that is given. Before that averaging, half of Mn4 has 6 O at 1.93 to 2.19 Å and half has 6 O at 1.93 to 2.21 Å.", "The electrons with a U may settle in several states, and this is the lowest that a search found in this cell."]}}